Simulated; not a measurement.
{"formula": "RbInOSe", "space_group": "Pmc2_1", "property": "relaxed structure and formation energy", "method": {"name": "r²SCAN+rVV10", "program": "dft"}, "notes": ["A learned potential took the relaxation's first steps, and DFT finished it. No distortion of lower symmetry was looked for, except any that an order of spins or orbitals brings, so the crystal may be unstable against one.", "The hull is built from a list of measured and predicted phases of these elements, in the same method. Most of those were relaxed by a learned potential and then loosely by DFT, which in a few left the potential's cell as it was.", "The formation energy is relative to bcc Rb, fcc In, O₂ molecules and trigonal Se.", "Our list of phases has no other structure of this formula, so none was compared.", "The gap of an oxide of Zn, Cd, In or tetravalent Sn in r²SCAN+rVV10 is often half the real one."], "structure": {"cell": {"a": 4.123, "b": 8.341, "c": 6.607}, "sites": [["Rb", "2a", 0, 0.2149, 0], ["In", "2b", 0.5, 0.3853, 0.4344], ["O", "2b", 0.5, 0.4213, 0.1243], ["Se", "2a", 0, 0.2018, 0.5026]], "relaxed_in": "r²SCAN+rVV10", "before_relaxation": {"source": "a calculated one from the Open Quantum Materials Database", "space_group": "Pmc2_1", "cell": {"a": 4.179, "b": 8.455, "c": 6.636}, "sites": [["Rb", "2a", 0, 0.2067, 0], ["In", "2b", 0.5, 0.3899, 0.4272], ["O", "2b", 0.5, 0.4129, 0.112], ["Se", "2a", 0, 0.2085, 0.5028]]}}, "values": {"formation_energy_eV_per_atom": -1.373, "energy_above_hull_meV_per_atom": 151, "cohesive_energy_eV_per_atom": 3.63, "band_gap_eV": 1.87, "gap_is_direct": false, "least_direct_gap_eV": 2.06, "density_g_per_cm3": 4.32, "volume_Å3_per_atom": 28.4, "magnetic_order": "none", "dimensions_of_bonding": 3, "is_polar": true, "nearest_neighbours_Å": {"In–O": 2.04, "In–Se": 2.61, "Rb–O": 2.81}, "neighbours": {"Rb": "2 O at 2.81 Å (94° apart) and 3 Se (1 at 3.29, 1 at 3.32 and 1 at 3.48 Å)", "In": "2 O at 2.04 and 2.07 Å (120° apart) and 2 Se at 2.61 Å [InO₂Se₂ tetrahedron, angles 105 to 120°]", "O": "2 In at 2.04 and 2.07 Å (136° apart) and 2 Rb at 2.81 Å", "Se": "2 In at 2.61 Å (105° apart) and 3 Rb (1 at 3.29, 1 at 3.32 and 1 at 3.48 Å)"}, "shortest_distances_of_other_pairs_Å": {"Rb–In": 3.81, "In–In": 3.82}, "lowest_mixture_of_other_formulas": [{"formula": "Rb3InSe3", "space_group": "C2/m", "share_of_atoms": 0.583, "formation_energy_eV_per_atom": -1.249, "structure_is_by_analogy": true}, {"formula": "In2O3", "space_group": "Ia-3", "share_of_atoms": 0.417, "formation_energy_eV_per_atom": -1.909, "structure_is_from": "the Materials Project"}], "energy_above_that_mixture_meV_per_atom": 151}, "notes_on_the_results": {"notes": ["Through its 2 O and 2 Se, In shares corners with 4 In (In–O/Se–In 105 to 136°). That count leaves out Rb.", "No moments survive from a start with parallel spins.", "The band gap is indirect, from the zone-boundary point k = (0.5, 0.5, 0) to Γ. The least direct gap lies at Γ. Here k is in the reciprocal axes of the conventional cell."], "on_the_method": {"known_error": "On compounds with a large volume per atom in our tests, it missed measured formation enthalpies by 0.06 eV per atom and volumes by 1.7% on average. Its competing phases and elements may have used any of our builds. Put on one zero, their energies agreed within 0.13 meV per atom in nine of ten, but about one magnetic run in fifty ended in another state."}}, "run_times": {"relaxation_and_ground_state": ["The learned potential PET-MAD, first guess at the structure, which DFT may not use (8 atoms): 10 s on 4 vCPUs (Intel Xeon).", "r²SCAN+rVV10 single point, 2 runs (8 atoms): 13 s (54 k-points, spin-polarised) and 19 s (168 k-points) on 4 vCPUs (Intel Xeon).", "r²SCAN+rVV10 relaxation (8 atoms, 54 k-points, 6 steps): 25 s on 4 vCPUs (Intel Xeon).", "r²SCAN+rVV10 single point with band energies (8 atoms, 54 k-points, bands at 85 k-points): 10 s on 16 vCPUs (Intel Xeon).", "r²SCAN+rVV10 single point with band energies (8 atoms, 54 k-points, bands at 15 k-points): 11 s on 4 vCPUs (Intel Xeon).", "Together these used 7.9 vCPU-minutes."]}}